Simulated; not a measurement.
{"what": "the Zn 2p, Ga 2p, Al 2p and O 1s XPS lines at a defect", "defect": "a vacancy of O", "place": "0.3 Å into the amorphous InGa₃Zn₂O₈ from interface 1, amorphous InGa₃Zn₂O₈ under amorphous Al₂O₃", "stack": "amorphous Al₂O₃ on amorphous InGa₃Zn₂O₈", "series": ["XPS lines: the O vacancy in a stack of amorphous Al₂O₃ on amorphous InGa₃Zn₂O₈, by its depth at interface 1, amorphous InGa₃Zn₂O₈ under amorphous Al₂O₃"], "model": "The clean cell has 270 atoms and is 11.0 × 11.0 Å in the plane. It repeats 14 Å of amorphous InGa₃Zn₂O₈ and 11 Å of amorphous Al₂O₃, with no vacuum. The periodic stack has 14 Å of amorphous InGa₃Zn₂O₈ and 11 Å of amorphous Al₂O₃, with two abrupt interfaces and no hydrogen. Both glasses were melted and quenched together, with walls to keep their cations from mixing, on the learned potential NEP89, and then annealed on the learned potential PET-MAD, while a restraint kept the layers from polarising along the normal. This one was chosen from 8 that r²SCAN relaxed, by their energies, gaps, built-in fields and odd coordinations. It was quenched as InGaZnO₄, and Ga then replaced half of the In, evenly in depth and on the sites with fewer neighbours. r²SCAN aged it by keeping whichever of 1022 local disturbances lowered it, and relaxed its atoms and its period at a fixed area. The glass rearranged on that replacement, with atoms moving by up to 2.2 Å, so a site may have other neighbours than in the InGaZnO₄ stack. It is one model of many possible local structures.", "method": "XPS binding energies by ΔSCF in VASP 6.6.1, with plane waves to 420 eV and PAW potentials, in the screened hybrid HSE06, the meta-GGA r²SCAN and the GGA PBEsol, each self-consistent. A binding energy is the total energy with one core electron taken from one atom, less the ground state's, with the atoms held. The valence electrons relax about the hole. The hole is spherical and has no spin, and the other core electrons are frozen, so there are no multiplets, spin–orbit splittings, satellites or widths. The structures were relaxed beforehand in our DFT code's HSE06. The runs have the one k-point (¼, ¼, ¼). The electron leaves the cell, and the hole's periodic images are removed by this study's own solution of Komsa and Pasquarello's model, with the layers' calculated optical permittivities. That leaves a lone hole at its nearest interface, with the thick layer on each side going on for ever, and with any layer of under 8.5 Å between them as it is. No layer has free carriers. The defect has the lowest form that a search found near its site, from starts that were built by rule or proposed by learned potentials. It's named as it was built, and its bonds show what it became. Only a few of the added and near atoms have a hole. Most near ones were picked for a bond to an added atom or for the largest change of their potential in our DFT code, so they aren't typical. Each charge has the spin that a search for lower electronic states found in our DFT code, and keeps it with the hole. Of the charges that stayed at the defect, those given are up to three that HSE06 has lowest as the Fermi level crosses the upper half of the gap of amorphous InGa₃Zn₂O₈, with the one at its top, and the neutral one of a bare O vacancy. None under −4 was tried, and those over +4 only for some impurities and added protons. The defect's own images are removed by that model too, with static permittivities, and its cell is lined up with the clean stack at the far atoms. The PAW files are Al_GW, Ga_d, In_d, O and Zn. VASP's warning from BRMIX comes once, as a charged cell's run starts from neutral atoms' densities, and is harmless there. Where mixing didn't settle, a run went on by direct minimisation, and any error from FEXCP is that first try's.", "known_errors": "Against measurements, this study's HSE06 values (r²SCAN's at metals) were off on average by 0.32 eV (28.4%) in 55 shifts of atoms at interfaces or defects (with the right sign in 50 of the 51 of 0.3 eV or more), 0.33 eV (12.1%) in 16 shifts between layers (with the right sign in 16 of the 16 of 0.3 eV or more) and 0.42 eV (42% of a typical shift of 1 eV) in 38 lines counted from another element's or from a metal's Fermi level. Our marks are 25% with nine right signs in ten for each of the first two groups, and 0.5 eV for the third. By those, the first misses. Without GeO₂'s values, whose miss led us to change Ge's PAW file, the first group was 0.29 eV (26.6%) off, and the first misses. 49 more measured values have no calculated one. A measured peak's assignment to a bonding is itself often inferred, and some were measured on another shell, as Ga's and Ge's 3d. Of the shifts in the first two groups, Ga's 6 were 0.39 eV (55%) off, too small; O's 12 were 0.50 eV (32.1%) off. As a test of the frozen core, HSE06's shifts between gas molecules were set against all-electron ΔSCF in PySCF: Zn 2p was, on average over 2 shifts, 0.07 eV (5%) too small; Ga 2p was, on average over 2 shifts, 0.08 eV (5%) too large; Al 2p was, on average over 2 shifts, 0.15 eV (12%) off; O 1s was, on average over 15 shifts, 0.02 eV (1%) off. In r²SCAN, a cell of twice the area moved six shifts in three clean stacks by up to 0.04 eV (4% of a shift of 1 eV), and a 4 × 4 mesh of k-points by up to 0.01. A shift between two layers includes this model's interface dipole. Its error can only be judged from the band offsets, which have the functional's own error too. Over this study's defects the size checks average 0.02, 0.03 and 0.07 eV at charges 0, ±1 and ±2 (about 9, 3 and 6% of the initial-state changes), though far-reaching forms have none. At ±3 and ±4, where few have one, the correction for the defect's images averages 0.4 eV (25%). No higher charge has one, so those are the least sure. ", "notes": ["With the defect in charge +2, 14 bonds beyond the defect's own atoms have formed or broken, so the changes include a rearrangement of the stack.", "No value is given where the far atoms' levels don't move as a lone hole would move them, so that its images can't be removed. That is so in PBEsol for Zn47 in charge +2."], "conventions": "A shift is positive where the binding energy is higher, and counts from a layer's mean line in the clean stack: Zn 2p, Ga 2p and O 1s from that of the amorphous InGa₃Zn₂O₈ and Al 2p and O 1s from that of the amorphous Al₂O₃. A mean line is that of the layer's regular inner atoms, with their mean initial state and the mean screening of up to three of them. A shift's initial-state part is that of the core's Kohn–Sham level in the ground state, and its final-state part is the rest, which comes from how the hole is screened. Where both layers have an element, each atom's shift counts from the layer in which it lies. No shift between the two layers is given, since this model's interface dipole is probably far from a real stack's. Each binding energy is calculated as a difference from the same line in a gas, and put on an absolute scale by the measured Zn 2p₃/₂ at 1029.1 eV in Zn (as given in J. Chem. Phys., 68, 696, 1978), Al 2p at 79.33 eV in Al(C₅H₇O₂)₃ (as given in Schaaf, Lawrence Berkeley Laboratory preprint LBL-4176, 1975, on an old scale that is probably about 0.2 eV low) and O 1s at 539.9 eV in H₂O (as given in Huang, J. Chem. Theory Comput., 20, 7990, 2024). A shift uses no measured value. The valence edge of amorphous InGa₃Zn₂O₈ is its bulk's, at the layer's middle in the clean stack, in each functional's own bands, and a crystal's includes spin–orbit coupling. Its distance from this cell's last filled level is our DFT code's, with r²SCAN's for PBEsol. A measurement from the Fermi level is higher by that level's height over the edge. An IAO charge is an atom's charge in our DFT code's intrinsic atomic orbitals, in HSE06, without the hole. Atoms keep their numbers in the clean stack. A depth counts from the plane that divides two layers, which an interface's own atoms can lie on either side of. Interface 1 is amorphous InGa₃Zn₂O₈ under amorphous Al₂O₃. Interface 2 is amorphous InGa₃Zn₂O₈ over amorphous Al₂O₃. Added atoms follow the last. A change is an atom's binding energy with the defect, less its own in the clean stack. Places in Å count from the defect's centre, with z across the layers. A size check is what a cell of twice the area, relaxed again, would add to a line's initial-state part, going by the potential at that atom in our DFT code's HSE06. The values don't include it.", "mean_lines_of_the_clean_stack": [{"line": "Ga 2p", "layer": "amorphous InGa₃Zn₂O₈", "inner_atoms": 18, "of_which_a_hole_counts_in_the_mean": 3, "shift_eV": "the zero", "Ga 2p binding energy from the valence edge of amorphous InGa₃Zn₂O₈, less that of gaseous GaCl₃ from the vacuum, eV": {"HSE06": -11.05, "r²SCAN": -10.27, "PBEsol": -10.0}, "standard_deviation_of_their_initial_state_shifts_in_PBEsol_eV": 0.25, "slope_of_the_layer's_initial_state_shifts_along_z_in_PBEsol_eV_per_nm": 0.11, "part of the line that is screening by the other layers, in the continuum model, eV": 0.03}, {"line": "Zn 2p", "layer": "amorphous InGa₃Zn₂O₈", "inner_atoms": 12, "of_which_a_hole_counts_in_the_mean": 3, "shift_eV": "the zero", "Zn 2p₃/₂ binding energy from the valence edge of amorphous InGa₃Zn₂O₈, eV": {"HSE06": 1019.13, "r²SCAN": 1019.85, "PBEsol": 1019.98}, "standard_deviation_of_their_initial_state_shifts_in_PBEsol_eV": 0.38, "slope_of_the_layer's_initial_state_shifts_along_z_in_PBEsol_eV_per_nm": 0.11, "part of the line that is screening by the other layers, in the continuum model, eV": 0.04}, {"line": "O 1s", "layer": "amorphous InGa₃Zn₂O₈", "inner_atoms": 45, "of_which_a_hole_counts_in_the_mean": 3, "shift_eV": "the zero", "O 1s binding energy from the valence edge of amorphous InGa₃Zn₂O₈, eV": {"HSE06": 528.02, "r²SCAN": 528.86, "PBEsol": 529.22}, "standard_deviation_of_their_initial_state_shifts_in_PBEsol_eV": 0.39, "slope_of_the_layer's_initial_state_shifts_along_z_in_PBEsol_eV_per_nm": 0.11, "part of the line that is screening by the other layers, in the continuum model, eV": 0.03}, {"line": "Al 2p", "layer": "amorphous Al₂O₃", "inner_atoms": 24, "of_which_a_hole_counts_in_the_mean": 3, "shift_eV": "the zero", "Al 2p binding energy on a scale that puts the mean O 1s line of the amorphous Al₂O₃ at 531 eV, eV": {"HSE06": 74.55, "r²SCAN": 74.48, "PBEsol": 74.4}, "standard_deviation_of_their_initial_state_shifts_in_PBEsol_eV": 0.3, "slope_of_the_layer's_initial_state_shifts_along_z_in_PBEsol_eV_per_nm": -0.11, "part of the line that is screening by the other layers, in the continuum model, eV": -0.05}, {"line": "O 1s", "layer": "amorphous Al₂O₃", "inner_atoms": 39, "of_which_a_hole_counts_in_the_mean": 3, "shift_eV": "the zero", "standard_deviation_of_their_initial_state_shifts_in_PBEsol_eV": 0.45, "slope_of_the_layer's_initial_state_shifts_along_z_in_PBEsol_eV_per_nm": -0.11, "part of the line that is screening by the other layers, in the continuum model, eV": -0.04}], "the_same_atoms_in_the_clean_stack": [{"atom": "Zn47", "place": "0.1 Å into the amorphous InGa₃Zn₂O₈ from interface 1", "bonds_angstrom": {"O246": 1.896, "O216": 1.934, "O226": 2.008, "O240": 2.038}, "iao_charge": 1.55, "Zn 2p shift, eV": {"HSE06": 0.53, "r²SCAN": 0.54, "PBEsol": 0.55}, "parts_of_PBEsol's_shift_eV": {"initial_state": 0.47, "final_state": 0.08}}, {"atom": "Ga11", "place": "0.5 Å into the amorphous InGa₃Zn₂O₈ from interface 1", "bonds_angstrom": {"O193": 1.808, "O216": 1.839, "O106": 1.87, "O101": 1.899}, "iao_charge": 1.08, "Ga 2p shift, eV": {"HSE06": 0.1, "r²SCAN": 0.12, "PBEsol": 0.13}, "parts_of_PBEsol's_shift_eV": {"initial_state": 0.08, "final_state": 0.05}}, {"atom": "Al179", "place": "0.1 Å into the amorphous InGa₃Zn₂O₈ from interface 1", "bonds_angstrom": {"O112": 1.766, "O62": 1.826, "O134": 1.871, "O216": 1.884, "O106": 2.01}, "iao_charge": 1.27, "Al 2p shift, eV": {"HSE06": 0.01, "r²SCAN": 0.0, "PBEsol": -0.04}, "parts_of_PBEsol's_shift_eV": {"initial_state": 0.16, "final_state": -0.2}}, {"atom": "O204", "place": "0.1 Å into the amorphous Al₂O₃ from interface 1", "bonds_angstrom": {"Al149": 1.772, "Ga8": 1.797, "Al172": 1.803}, "bond_angles_degrees": [106, 108, 126], "iao_charge": -0.87, "O 1s shift, eV": {"HSE06": -0.23, "r²SCAN": -0.29, "PBEsol": -0.29}, "parts_of_PBEsol's_shift_eV": {"initial_state": -0.07, "final_state": -0.22}}, {"atom": "O106", "place": "0.3 Å into the amorphous InGa₃Zn₂O₈ from interface 1", "bonds_angstrom": {"Ga11": 1.87, "Al179": 2.01, "Ga25": 2.063, "In31": 2.286}, "iao_charge": -0.79, "O 1s shift, eV": {"HSE06": 0.32, "r²SCAN": 0.34, "PBEsol": 0.32}, "parts_of_PBEsol's_shift_eV": {"initial_state": 0.2, "final_state": 0.12}}], "with_the_defect": [{"charge": "+2", "net_spin_moment_mu_B": 0, "Fermi levels at which our DFT code's HSE06 has it lowest of the charges that stayed at the defect, in eV over the valence edge of amorphous InGa₃Zn₂O₈ where that layer comes nearest, in a gap of 2.86 eV": [0.0, 2.86], "place": "0.2 Å into the amorphous InGa₃Zn₂O₈ from interface 1", "new_bonds_angstrom": {"Ga11–O264": 1.88, "Ga14–O115": 1.95, "Zn47–O204": 1.99, "O97–Al187": 1.96, "O98–Al182": 2.0, "O138–Al192": 1.83, "Al150–O236": 1.9, "Al157–O230": 2.07, "Al178–O199": 1.92}, "broken_bonds_angstrom": {"Ga6–O258": 2.7, "Ga14–O138": 3.62, "Ga25–O106": 3.2, "Zn47–O226": 2.61, "O98–Al192": 2.64, "Al150–O199": 2.97, "Al180–O230": 2.57, "Al187–O249": 2.49}, "atoms_with_a_hole": [{"atom": "Zn47", "which": "2.8 Å from the defect's centre", "place": "0.2 Å into the amorphous InGa₃Zn₂O₈ from interface 1", "bonds_angstrom": {"O246": 1.822, "O240": 1.885, "O204": 1.99}, "bond_angles_degrees": [81, 114, 159], "iao_charge": 1.53, "Zn 2p shift, eV": {"HSE06": 1.9, "r²SCAN": 1.85}, "change_eV": {"HSE06": 1.37, "r²SCAN": 1.31}}, {"atom": "Ga11", "which": "2.4 Å from the defect's centre", "place": "0.4 Å into the amorphous InGa₃Zn₂O₈ from interface 1", "bonds_angstrom": {"O193": 1.808, "O106": 1.824, "O264": 1.882, "O101": 1.891}, "iao_charge": 1.12, "Ga 2p shift, eV": {"HSE06": 0.6, "r²SCAN": 0.58, "PBEsol": 0.56}, "parts_of_PBEsol's_shift_eV": {"initial_state": 0.42, "final_state": 0.14}, "change_eV": {"HSE06": 0.5, "r²SCAN": 0.46, "PBEsol": 0.43}, "parts_of_PBEsol's_change_eV": {"initial_state": 0.34, "final_state": 0.09}}, {"atom": "Al179", "which": "2.2 Å from the defect's centre", "place": "0.2 Å into the amorphous InGa₃Zn₂O₈ from interface 1", "bonds_angstrom": {"O112": 1.742, "O134": 1.763, "O62": 1.783, "O106": 1.81}, "iao_charge": 1.29, "Al 2p shift, eV": {"HSE06": 0.31, "r²SCAN": 0.26, "PBEsol": 0.22}, "parts_of_PBEsol's_shift_eV": {"initial_state": 0.38, "final_state": -0.16}, "change_eV": {"HSE06": 0.3, "r²SCAN": 0.26, "PBEsol": 0.26}, "parts_of_PBEsol's_change_eV": {"initial_state": 0.22, "final_state": 0.04}}, {"atom": "O204", "which": "4.6 Å from the defect's centre", "place": "0.1 Å into the amorphous Al₂O₃ from interface 1", "bonds_angstrom": {"Al149": 1.804, "Ga8": 1.865, "Al172": 1.88, "Zn47": 1.99}, "iao_charge": -0.94, "O 1s shift, eV": {"HSE06": 0.92, "r²SCAN": 0.84, "PBEsol": 0.79}, "parts_of_PBEsol's_shift_eV": {"initial_state": 1.19, "final_state": -0.4}, "change_eV": {"HSE06": 1.16, "r²SCAN": 1.13, "PBEsol": 1.08}, "parts_of_PBEsol's_change_eV": {"initial_state": 1.26, "final_state": -0.18}}, {"atom": "O106", "which": "1.9 Å from the defect's centre", "place": "0.6 Å into the amorphous InGa₃Zn₂O₈ from interface 1", "bonds_angstrom": {"Al179": 1.81, "Ga11": 1.824, "In31": 2.243}, "bond_angles_degrees": [86, 123, 151], "iao_charge": -0.83, "O 1s shift, eV": {"HSE06": 0.61, "r²SCAN": 0.6, "PBEsol": 0.51}, "parts_of_PBEsol's_shift_eV": {"initial_state": 0.21, "final_state": 0.3}, "change_eV": {"HSE06": 0.29, "r²SCAN": 0.26, "PBEsol": 0.19}, "parts_of_PBEsol's_change_eV": {"initial_state": 0.01, "final_state": 0.18}}], "near_atoms_angstrom": {"O106": [1.52, -1.04, -0.38], "O138": [-0.06, 2.05, -0.71], "Al179": [2.14, 0.6, 0.07], "Ga11": [0.32, -2.4, -0.17], "Al192": [-0.11, 2.15, 1.12], "O215": [-0.03, 0.65, 2.4], "O101": [-0.43, -2.06, 1.53], "Zn47": [-2.76, 0.01, 0.01], "Al164": [-1.13, -0.74, 2.51], "O62": [1.73, 2.02, 1.06], "O226": [-1.9, 2.15, 1.23], "O112": [2.53, 1.08, -1.56], "O246": [-2.6, 0.77, -1.64], "O240": [-2.7, -0.13, 1.89], "O193": [-0.77, -2.81, -1.56], "Ga3": [-1.57, 2.36, -1.7], "Zn59": [1.57, 2.79, -1.74], "O204": [-4.52, -0.87, 0.33]}, "PBEsol's initial-state changes of the near atoms' lines, with no hole, eV": {"O106 1s": 0.01, "O138 1s": 0.36, "Al179 2p": 0.22, "Ga11 2p": 0.34, "Al192 2p": 0.2, "O215 1s": 0.38, "O101 1s": 0.16, "Zn47 2p": 1.38, "Al164 2p": 0.09, "O62 1s": 0.35, "O226 1s": -0.22, "O112 1s": 0.15, "O246 1s": 0.66, "O240 1s": 0.79, "O193 1s": 0.25, "Ga3 2p": 0.1, "Zn59 2p": 0.52}}, {"charge": "0", "net_spin_moment_mu_B": 0, "Fermi levels at which our DFT code's HSE06 has it lowest of the charges that stayed at the defect, in eV over the valence edge of amorphous InGa₃Zn₂O₈ where that layer comes nearest, in a gap of 2.86 eV": "none", "place": "0.2 Å into the amorphous InGa₃Zn₂O₈ from interface 1", "new_bonds_angstrom": {"Ga11–Zn47": 2.39, "O82–Al176": 2.13}, "broken_bonds_angstrom": {"Ga25–O106": 3.03, "O82–Al149": 2.59}, "atoms_with_a_hole": [{"atom": "Zn47", "which": "1.9 Å from the defect's centre", "place": "0.2 Å into the amorphous InGa₃Zn₂O₈ from interface 1", "bonds_angstrom": {"O246": 1.965, "O226": 2.062, "O240": 2.193, "Ga11": 2.389}, "iao_charge": 1.33, "Zn 2p shift, eV": {"HSE06": 0.32, "r²SCAN": 0.39, "PBEsol": 0.42}, "parts_of_PBEsol's_shift_eV": {"initial_state": 0.87, "final_state": -0.45}, "change_eV": {"HSE06": -0.21, "r²SCAN": -0.14, "PBEsol": -0.13}, "parts_of_PBEsol's_change_eV": {"initial_state": 0.4, "final_state": -0.53}, "size_check_eV": -0.03}, {"atom": "Ga11", "which": "1.4 Å from the defect's centre", "place": "0.6 Å into the amorphous InGa₃Zn₂O₈ from interface 1", "bonds_angstrom": {"O193": 1.858, "O106": 1.875, "O101": 1.975, "Zn47": 2.389}, "iao_charge": 0.41, "Ga 2p shift, eV": {"HSE06": -0.79, "r²SCAN": -0.71, "PBEsol": -0.58}, "parts_of_PBEsol's_shift_eV": {"initial_state": -0.13, "final_state": -0.45}, "change_eV": {"HSE06": -0.89, "r²SCAN": -0.83, "PBEsol": -0.71}, "parts_of_PBEsol's_change_eV": {"initial_state": -0.21, "final_state": -0.5}, "size_check_eV": 0.0}, {"atom": "Al179", "which": "2.2 Å from the defect's centre", "place": "0.1 Å into the amorphous InGa₃Zn₂O₈ from interface 1", "bonds_angstrom": {"O112": 1.742, "O62": 1.769, "O134": 1.774, "O106": 1.78}, "iao_charge": 1.28, "Al 2p shift, eV": {"HSE06": -0.07, "r²SCAN": -0.09, "PBEsol": -0.1}, "parts_of_PBEsol's_shift_eV": {"initial_state": 0.07, "final_state": -0.17}, "change_eV": {"HSE06": -0.09, "r²SCAN": -0.09, "PBEsol": -0.06}, "parts_of_PBEsol's_change_eV": {"initial_state": -0.09, "final_state": 0.03}, "size_check_eV": 0.02}, {"atom": "O204", "which": "4.8 Å from the defect's centre", "place": "0.2 Å into the amorphous Al₂O₃ from interface 1", "bonds_angstrom": {"Al149": 1.74, "Al172": 1.822, "Ga8": 1.826}, "bond_angles_degrees": [99, 116, 127], "iao_charge": -0.87, "O 1s shift, eV": {"HSE06": 0.04, "r²SCAN": -0.01, "PBEsol": -0.04}, "parts_of_PBEsol's_shift_eV": {"initial_state": 0.19, "final_state": -0.23}, "change_eV": {"HSE06": 0.27, "r²SCAN": 0.28, "PBEsol": 0.25}, "parts_of_PBEsol's_change_eV": {"initial_state": 0.26, "final_state": -0.01}, "size_check_eV": -0.1}, {"atom": "O106", "which": "2.0 Å from the defect's centre", "place": "0.5 Å into the amorphous InGa₃Zn₂O₈ from interface 1", "bonds_angstrom": {"Al179": 1.78, "Ga11": 1.875, "In31": 2.235}, "bond_angles_degrees": [88, 115, 126], "iao_charge": -0.84, "O 1s shift, eV": {"HSE06": -0.19, "r²SCAN": -0.15, "PBEsol": -0.16}, "parts_of_PBEsol's_shift_eV": {"initial_state": -0.31, "final_state": 0.15}, "change_eV": {"HSE06": -0.5, "r²SCAN": -0.49, "PBEsol": -0.48}, "parts_of_PBEsol's_change_eV": {"initial_state": -0.51, "final_state": 0.03}, "size_check_eV": 0.03}], "near_atoms_angstrom": {"Ga11": [-0.26, -1.37, -0.37], "Zn47": [-1.85, 0.37, 0.0], "O106": [1.6, -1.12, -0.27], "Al179": [2.1, 0.55, 0.09], "O62": [1.52, 1.9, 1.07], "O101": [-0.48, -2.24, 1.39], "O215": [-0.11, 0.45, 2.71], "Al192": [-0.11, 2.13, 1.92], "Al164": [-1.2, -0.97, 2.46], "O226": [-1.76, 2.0, 1.26], "O112": [2.35, 0.98, -1.58], "O193": [-0.74, -2.66, -1.62], "O246": [-2.61, 1.08, -1.67], "O240": [-2.73, -0.22, 1.91], "O138": [0.03, 3.23, -1.29], "Ga3": [-1.64, 2.72, -1.95], "In31": [3.01, -1.07, -2.01], "O204": [-4.66, -0.83, 0.4]}, "PBEsol's initial-state changes of the near atoms' lines, with no hole, eV": {"Ga11 2p": -0.21, "Zn47 2p": 0.4, "O106 1s": -0.51, "Al179 2p": -0.09, "O62 1s": 0.47, "O101 1s": -0.41, "O215 1s": 0.19, "Al192 2p": 0.13, "Al164 2p": -0.14, "O226 1s": 0.11, "O112 1s": 0.14, "O193 1s": -0.48, "O246 1s": -0.11, "O240 1s": -0.29, "O138 1s": 0.06, "Ga3 2p": -0.01, "In31 3d": 0.27}}], "agreement_of_the_functionals_on_the_changes": {"margin": 0.1, "all methods": {"on_each_atom's_sign": {"agree": 9, "disagree": 0, "too_close_to_tell": 1}, "on_each_pair's_order": {"agree": 41, "disagree": 0, "too_close_to_tell": 4}}, "r²SCAN against HSE06": {"on_each_atom's_sign": {"agree": 9, "disagree": 0, "too_close_to_tell": 1}, "on_each_pair's_order": {"agree": 41, "disagree": 0, "too_close_to_tell": 4}, "mean_difference": -0.005, "mean_absolute_difference_as_percent_of_the_mean_size": 6.3, "mean_absolute_difference_in_changes_between_atoms_as_percent_of_their_mean_size": 6.2}, "PBEsol against HSE06": {"on_each_atom's_sign": {"agree": 8, "disagree": 0, "too_close_to_tell": 1}, "on_each_pair's_order": {"agree": 32, "disagree": 0, "too_close_to_tell": 4}, "mean_difference": 0.0, "mean_absolute_difference_as_percent_of_the_mean_size": 14.7, "mean_absolute_difference_in_changes_between_atoms_as_percent_of_their_mean_size": 14.8}}, "median minutes for one hole on 32 CPUs, with each functional starting from the last one's orbitals": {"PBEsol": 8.7, "r²SCAN": 5.4, "HSE06": 63.0}, "run_times": ["single points of the ground state in VASP, in PBEsol, then r²SCAN, then HSE06, 3 runs (269 to 270 atoms): 4,378 to 6,343 s each on 32 vCPUs (AMD EPYC).", "single points with a core hole in VASP, in PBEsol, then r²SCAN, then HSE06, 30 runs (269 to 270 atoms): 3,081 to 7,929 s each on 32 vCPUs (AMD EPYC, Intel Xeon)."]}